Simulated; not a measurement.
{"series": "ScCp3* → Sc(cyclo[CCHCHCHCH])Cp2* + H* (Cp is cyclopentadienyl, C5H5), on the clean faces of conductors", "what_changes": "the face", "about": "These values are gathered from the members' own records, and the series may have further members that aren't given here. A pair of members is compared in the methods that have both. The methods disagree on it if two put it in opposite orders, each by more than any stated margin, and it's otherwise too close to tell if one is within that margin. Signs are counted likewise. A percentage is null where the mean size is within the margin. Agreement between methods doesn't show that they're right.", "quantities": [{"quantity": "the reaction's energy, in eV", "methods_and_checks": ["Plane-wave PAW DFT. rev-vdW-DF2 made the structures and vibrations, from starts that learned potentials proposed, and r²SCAN+rVV10, optB88-vdW and RPBE are single points on those structures. optB88-vdW is close kin to rev-vdW-DF2, so their agreement shows little, and RPBE has no dispersion, so it binds large fragments too weakly. A star marks what is adsorbed. Each fragment is alone in its cell on a clean face, where a film that grows is crowded and rough. Energies are electronic, with no zero-point energy unless they say so. Against 9 binding energies of H, O and small molecules on Ru, Rh and Ir, derived from measurements, the mean absolute error was 0.33 eV (29% of the mean size) in rev-vdW-DF2, 0.49 (43%) in r²SCAN+rVV10, 0.33 (29%) in optB88-vdW and 0.29 (25%) in RPBE. In rev-vdW-DF2, all of them were too strong. RPBE's error is mostly that of NH₃ and two alkanes, which it binds too weakly or not at all. In rev-vdW-DF2, 7 differences between them of over 0.2 eV (0.61 on average) were 25% off, and 100% had the right sign. So rev-vdW-DF2 missed our pass mark (0.2 eV and 25%, with differences under 50% off and 85% right in sign). Trends between faces are barely tested. No measured case had a halogen, a precursor or a large ligand, or was on Mo or a compound. In all 26 whole reactions that were checked against tabulated enthalpies (of metal halides, carbonyls and RuO₄), all four methods put the way from the gaseous precursor to the film too far uphill, by a mean 1.6 to 1.9 eV a molecule (47% to 57% of the mean size). Their spread doesn't show this error, and how it's shared among the steps is unknown."], "members": [{"member": "Al₃Sc(111)", "note": "ScCp3* is taken as it lands from the gas, with no full bond from its Sc to the slab. A form with one may be much lower, and may be the one in which it lands on another face. Sc(cyclo[CCHCHCHCH])Cp2* moves an atom of the slab by 0.87 Å, so it doesn't simply lie on the face as that was cut. Sc(cyclo[CCHCHCHCH])Cp2* has a ring that lies on the slab, and holds its Sc by only one carbon, so it's well on the way to splitting.", "rev-vdW-DF2": -0.98, "r²SCAN+rVV10": -0.93, "optB88-vdW": -0.93, "RPBE": -0.02}, {"member": "ScSi(010)", "note": "ScCp3* is taken as it lands from the gas, with no full bond from its Sc to the slab. A form with one may be much lower, and may be the one in which it lands on another face. ScCp3* has a ring that lies on the slab, and holds its Sc by only one carbon, so it's well on the way to splitting. Sc(cyclo[CCHCHCHCH])Cp2* has a ring that lies on the slab, and holds its Sc by only one carbon, so it's well on the way to splitting.", "rev-vdW-DF2": -0.8, "r²SCAN+rVV10": -0.84, "optB88-vdW": -0.83, "RPBE": -0.37}], "agreement": {"margin": 0.05, "all methods but RPBE": {"on_each_member's_sign": {"agree": 2, "disagree": 0}, "on_each_pair's_order": {"agree": 1, "disagree": 0}}, "all methods": {"on_each_member's_sign": {"agree": 1, "disagree": 0, "too_close_to_tell": 1}, "on_each_pair's_order": {"agree": 0, "disagree": 1}}, "r²SCAN+rVV10 against rev-vdW-DF2": {"on_each_member's_sign": {"agree": 2, "disagree": 0}, "on_each_pair's_order": {"agree": 1, "disagree": 0}, "mean_difference": 0.005, "mean_absolute_difference_as_percent_of_the_mean_size": 5.1, "mean_absolute_difference_in_changes_between_members_as_percent_of_their_mean_size": 50.0}, "optB88-vdW against rev-vdW-DF2": {"on_each_member's_sign": {"agree": 2, "disagree": 0}, "on_each_pair's_order": {"agree": 1, "disagree": 0}, "mean_difference": 0.01, "mean_absolute_difference_as_percent_of_the_mean_size": 4.5, "mean_absolute_difference_in_changes_between_members_as_percent_of_their_mean_size": 44.4}, "RPBE against rev-vdW-DF2": {"on_each_member's_sign": {"agree": 1, "disagree": 0, "too_close_to_tell": 1}, "on_each_pair's_order": {"agree": 0, "disagree": 1}, "mean_difference": 0.695, "mean_absolute_difference_as_percent_of_the_mean_size": 78.1, "mean_absolute_difference_in_changes_between_members_as_percent_of_their_mean_size": 294.4}}}, {"quantity": "the barrier, as the rise from the reactants to the highest of them, the top and the products, in eV", "methods_and_checks": ["Plane-wave PAW DFT. rev-vdW-DF2 made the structures and vibrations, from starts that learned potentials proposed, and r²SCAN+rVV10, optB88-vdW and RPBE are single points on those structures. optB88-vdW is close kin to rev-vdW-DF2, so their agreement shows little, and RPBE has no dispersion, so it binds large fragments too weakly. A star marks what is adsorbed. Each fragment is alone in its cell on a clean face, where a film that grows is crowded and rough. Energies are electronic, with no zero-point energy unless they say so. Against 15 barriers of small molecules on Ru, Rh, Ir and NiAl, derived from measurements (three are those of functionals that match molecular beams, one of them RPBE), the mean absolute error was 0.41 eV (46% of the mean size) in rev-vdW-DF2, 0.50 (55%) in r²SCAN+rVV10, 0.35 (39%) in optB88-vdW and 0.16 (18%) in RPBE. On average rev-vdW-DF2 put the 7 from the gas 0.56 eV (77%) too low, the 5 splittings on the surface 0.29 eV (31%) too low and the 3 recombinations 0.28 eV (22%) too high. In rev-vdW-DF2, 29 differences between them of over 0.2 eV (0.87 on average) were 58% off, and 86% had the right sign. So rev-vdW-DF2 missed our pass mark (0.2 eV and 25%, with differences under 50% off and 85% right in sign). RPBE met it. Trends between faces are barely tested. No measured case had a halogen, a precursor or a large ligand, or was on Mo or a silicide. In all 26 whole reactions that were checked against tabulated enthalpies (of metal halides, carbonyls and RuO₄), all four methods put the way from the gaseous precursor to the film too far uphill, by a mean 1.6 to 1.9 eV a molecule (47% to 57% of the mean size). Their spread doesn't show this error, and how it's shared among the steps is unknown."], "members": [{"member": "Al₃Sc(111)", "note": "ScCp3* is taken as it lands from the gas, with no full bond from its Sc to the slab. A form with one may be much lower, and may be the one in which it lands on another face. Sc(cyclo[CCHCHCHCH])Cp2* moves an atom of the slab by 0.87 Å, so it doesn't simply lie on the face as that was cut. Sc(cyclo[CCHCHCHCH])Cp2* has a ring that lies on the slab, and holds its Sc by only one carbon, so it's well on the way to splitting. ", "r²SCAN+rVV10": 1.09, "optB88-vdW": 1.02, "RPBE": 1.16}, {"member": "ScSi(010)", "note": "ScCp3* is taken as it lands from the gas, with no full bond from its Sc to the slab. A form with one may be much lower, and may be the one in which it lands on another face. ScCp3* has a ring that lies on the slab, and holds its Sc by only one carbon, so it's well on the way to splitting. Sc(cyclo[CCHCHCHCH])Cp2* has a ring that lies on the slab, and holds its Sc by only one carbon, so it's well on the way to splitting.", "rev-vdW-DF2": 0.4, "r²SCAN+rVV10": 0.43, "optB88-vdW": 0.41, "RPBE": 0.56}]}]}